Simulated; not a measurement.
{"formula": "Pd8As2Se", "space_group": "C2/m", "property": "Bader charges", "method": {"name": "r²SCAN, with Bader's analysis of the density", "program": "our DFT code", "known_error": "In our tests on over 100 crystals, our DFT code's and VASP's mean charges of an element differed by 0.01 e in the median, and by about 0.3 e at most, in perchlorates, where our DFT code's match a calculation with all the electrons."}, "notes": ["A Bader charge is not an oxidation state: in a salt it's usually smaller, and in an alloy it also counts how the atoms share the space.", "Our own script averages the atoms' charges, and gives any maximum of the density on a bond between two like atoms of a non-metal or metalloid to those atoms.", "Electrons between the atoms, as in an electride, count as an atom's unless the density has a maximum there."], "structure": {"cell": {"a": 14.815, "b": 4.028, "c": 6.154, "beta": 109.95}, "sites": [["Pd", "4i", 0.0914, 0, 0.4609], ["Pd", "4i", 0.173, 0, 0.9626], ["Pd", "4i", 0.3006, 0, 0.6896], ["Pd", "4i", 0.4681, 0, 0.233], ["As", "4i", 0.318, 0, 0.312], ["Se", "2a", 0, 0, 0]], "relaxed_in": "r²SCAN", "starting_structure": "a calculated one from the Alexandria database"}, "values": {"mean_charges_e": {"Pd": -0.03, "As": 0.2, "Se": -0.19}, "mean_basin_volumes_Å3": {"Pd": 16.0, "As": 13.7, "Se": 17.4}}, "ground_state": {"method": "r²SCAN", "program": "our DFT code", "energy_above_hull_meV_per_atom": 46, "magnetic_order": "none"}, "run_times": {"this_property": ["Our DFT code, r²SCAN single point with Bader charges (11 atoms, 512 k-points): 33 s on 16 vCPUs (Intel Xeon)."]}}